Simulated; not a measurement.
{"formula": "C12H10Cl2HgN2", "space_group": "P-1", "property": "orbital make-up of the electronic states", "method": {"name": "r²SCAN+rVV10, with Löwdin's projections of the states", "program": "our DFT code", "known_error": "In our tests on 61 crystals, our DFT code and VASP agreed within 0.05 eV on a centre and 1 point on a share nine times in ten, but another choice of orbitals often changes a share by 10 to 60% of itself, and typically moves a centre by 0.1 eV, or by 0.3 for an early metal's d and 0.7 for a metal's p."}, "notes": ["Our DFT code projects the states on free atoms' orbitals, made orthogonal by Löwdin's method, and our own script averages over energy, so counts and shares are approximate.", "A shell's centre is the mean energy of the middle 80% of its filled states, over all its element's atoms, and its marks are the means around their 10% and 90% points. Its count includes its share of the bonds, so a formally empty shell has one too.", "What a shell has below the lowest energy that is counted, as in the 2s bands of N, O and F, is left out, so its count can be short.", "Energies are from the valence-band top, and states are counted down to −12 eV, or −17 for Hg 5d. A shell may have gaps between its marks, so its centre is a mean and needn't be a level. Weight in a distant band can pull a mark far out, and the centre too.", "The shares of the highest filled and the lowest empty state are means over any states that are degenerate with them. Those within 0.3 eV can differ, since a flatter band nearby can outweigh that state.", "The rest of the states lies in shells that aren't named, such as most elements' outer s, or in no orbital, as between the atoms. Most metals' empty p shells aren't projected on, so their neighbours' counts and shares take in part of that weight.", "These states are calculated without spin–orbit coupling, which would split Hg 5d.", "The remaining notes are on the crystal's structure and ground state.", "In a crystal of molecules, the gap in r²SCAN+rVV10 was typically 35 to 45% narrower than by G₀W₀ in our tests."], "values": {"filled_shells": {"N 2p": {"electrons_per_atom": 3.6, "centre_eV": -4.53, "lower_mark_eV": -9.6, "upper_mark_eV": -0.9}, "H 1s": {"electrons_per_atom": 0.7, "centre_eV": -5.72, "lower_mark_eV": -9.9, "upper_mark_eV": -2.8}, "Hg 5d": {"electrons_per_atom": 10.0, "centre_eV": -5.23, "lower_mark_eV": -5.9, "upper_mark_eV": -3.1}, "C 2p": {"electrons_per_atom": 2.8, "centre_eV": -4.79, "lower_mark_eV": -9.6, "upper_mark_eV": -0.9}, "Cl 3p": {"electrons_per_atom": 5.6, "centre_eV": -1.36, "lower_mark_eV": -3.7, "upper_mark_eV": -0.6}}, "shares_within_0.3_eV_of_the_valence_band_top_percent": {"C 2p": 85, "N 2p": 8, "Cl 3p": 5, "Hg 5d": 1, "the rest": 1}, "shares_within_0.3_eV_of_the_conduction_band_bottom_percent": {"C 2p": 66, "N 2p": 29, "Cl 3p": 1, "the rest": 3}, "shares_of_the_highest_filled_state_percent": {"C 2p": 86, "N 2p": 9, "Cl 3p": 4, "Hg 5d": 1, "the rest": 1}, "shares_of_the_lowest_empty_state_percent": {"C 2p": 67, "N 2p": 28, "Cl 3p": 1, "the rest": 4}}, "structure": {"cell": {"a": 7.805, "b": 8.504, "c": 9.912, "alpha": 106.16, "beta": 102.5, "gamma": 99.5}, "sites": [["N", "2i", 0.1921, 0.234, 0.1122], ["N", "2i", 0.2925, 0.0145, 0.8946], ["H", "2i", 0.0624, 0.3748, 0.4157], ["H", "2i", 0.0938, 0.0921, 0.4304], ["H", "2i", 0.1279, 0.4571, 0.2067], ["H", "2i", 0.1829, 0.8992, 0.2294], ["H", "2i", 0.2545, 0.8417, 1.0057], ["H", "2i", 0.3137, 0.0822, 0.6595], ["H", "2i", 0.3502, 0.6977, 0.8624], ["H", "2i", 0.3601, 0.8915, 0.4368], ["H", "2i", 0.3963, 0.5137, 0.6447], ["H", "2i", 0.4033, 0.61, 0.4286], ["Hg", "2i", 0.2774, 0.3103, 0.9242], ["C", "2i", 0.1045, 0.2888, 0.3333], ["C", "2i", 0.1219, 0.1316, 0.3409], ["C", "2i", 0.1405, 0.3354, 0.2164], ["C", "2i", 0.1723, 0.025, 0.2305], ["C", "2i", 0.2073, 0.0806, 0.1175], ["C", "2i", 0.2553, 0.9678, 0.9992], ["C", "2i", 0.3289, 0.904, 0.7757], ["C", "2i", 0.3335, 0.9578, 0.6552], ["C", "2i", 0.3534, 0.7431, 0.7708], ["C", "2i", 0.3593, 0.8512, 0.531], ["C", "2i", 0.3809, 0.6385, 0.6469], ["C", "2i", 0.3839, 0.6919, 0.5266], ["Cl", "2i", 0.0729, 0.3206, 0.7045], ["Cl", "2i", 0.3971, 0.629, 0.12]], "relaxed_in": "r²SCAN+rVV10", "starting_structure": "a measured one from the Crystallography Open Database"}, "ground_state": {"method": "r²SCAN+rVV10", "program": "our DFT code", "energy_above_hull_meV_per_atom": 258, "magnetic_order": "none"}, "notes_on_the_results": {"notes": ["The remaining notes are on the crystal's structure and ground state.", "Its volume ends 7% smaller than in the measured structure from which it began. The calculation leaves out thermal and zero-point expansion."]}, "run_times": {"this_property": ["Our DFT code, r²SCAN+rVV10 single point with density of states (54 atoms, 48 k-points, 336-point k-mesh for the density of states): 2.2 min on 16 vCPUs (AMD EPYC)."]}}